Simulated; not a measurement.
{"formula": "TlICl5", "space_group": "C2/c", "property": "Bader charges", "method": {"name": "r²SCAN+rVV10, with Bader's analysis of the density", "program": "our DFT code", "known_error": "In our tests on over 100 crystals, our DFT code's and VASP's mean charges of an element differed by 0.01 e in the median, and by about 0.3 e at most, in perchlorates, where our DFT code's match a calculation with all the electrons."}, "notes": ["A Bader charge is not an oxidation state: in a salt it's usually smaller, and in an alloy it also counts how the atoms share the space.", "Our own script averages the atoms' charges, and gives any maximum of the density on a bond between two like atoms of a non-metal or metalloid to those atoms.", "Electrons between the atoms, as in an electride, count as an atom's unless the density has a maximum there.", "The values leave out spin–orbit coupling."], "caution": "The crystal's structure or ground state is in some doubt; see the notes after the results.", "structure": {"cell": {"a": 14.092, "b": 5.204, "c": 11.753, "beta": 101.45}, "sites": [["Tl", "4e", 0, 0.403, 0.25], ["I", "4c", 0.25, 0.25, 0], ["Cl", "4e", 0, -0.1004, 0.25], ["Cl", "8f", 0.0844, 0.2939, 1.0442], ["Cl", "8f", 0.2115, 0.6045, 0.8503]], "relaxed_in": "r²SCAN+rVV10", "starting_structure": "a calculated one from the Alexandria database"}, "values": {"mean_charges_e": {"Tl": 1.07, "I": 1.19, "Cl": -0.45}, "mean_basin_volumes_Å3": {"Tl": 23.5, "I": 27.7, "Cl": 31.3}}, "ground_state": {"method": "r²SCAN+rVV10", "program": "our DFT code", "energy_above_hull_meV_per_atom": 96, "magnetic_order": "none"}, "notes_on_the_results": {"notes": ["The remaining notes are on the crystal's structure and ground state.", "The crystal's relaxation moved far from the starting structure.", "The crystal's strongest bonds, judged by their lengths, formed layers before its relaxation, and now form a three-dimensional network.", "In our runs, under 1% of the halogen-rich crystals that began from a measured structure were metals without moments. So the real crystal may distort, split its valences or take moments, and have a gap, though HSE06 seldom opened one in such a metal's own structure."]}, "run_times": {"this_property": ["Our DFT code, r²SCAN+rVV10 single point with Bader charges (14 atoms, 225 k-points): 13 s on 16 vCPUs (AMD EPYC)."]}}